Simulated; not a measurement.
{"formula": "CaSF", "space_group": "Cmce", "property": "lattice thermal conductivity", "of": {"temperature_K": 300}, "method": {"name": "the phonons' Boltzmann equation with three-phonon, four-phonon and isotope scattering, and wave-like tunnelling between branches, on forces from r²SCAN", "program": "The DFT code, phono3py 4.13 and FourPhonon 1.3, with our own scripts for the force constants", "known_error": "In our test of r²SCAN near 300 K on 44 crystals that are bonded in three dimensions, it lay typically 13% above single crystals' measured values and 50% above polycrystals', and one in ten was off by a factor of 2."}, "notes": ["The crystal is taken as perfectly ordered, and any mixing of its elements on one kind of site, as in a solid solution, would usually lower the conductivity, and greatly if their masses differ widely.", "The conductivity is a mean over directions, for the perfect lattice as it is at 0 K, whether or not that survives to this temperature.", "The force constants were fitted to the forces in 118 randomly displaced supercells, with Born charges found by perturbation theory with r²SCAN.", "The strongest bonds set the cubic forces' share, which says little of a loosely held atom.", "The carriers' medians are weighted by the heat that each mode carries, and that of the free path needn't be the product of the other two. These medians follow whichever modes still carry the heat, so more scattering can raise them.", "Branches are counted from the lowest at each wavevector.", "The phonons' mesh has 810 wavevectors, and a listed mode's share of the heat is that of all its equivalent wavevectors together. The modes nearest Γ also stand for the longer waves that the mesh misses, so their shares, and those of the lowest frequencies, depend on the mesh.", "Tunnelling between branches is in the conductivity, and is left out of the shares of the heat and of the medians.", "Wavevectors q are in the reciprocal axes of the conventional cell.", "The remaining notes are on the crystal's structure and ground state.", "The gap in r²SCAN is typically 20 to 30% too narrow, by our tests."], "structure": {"cell": {"a": 12.384, "b": 5.78, "c": 5.768}, "sites": [["Ca", "8d", 0.1505, 0, 0], ["S", "8f", 0, 0.1282, 0.3715], ["F", "8e", 0.25, 0.2635, 0.25]], "relaxed_in": "r²SCAN", "starting_structure": "a calculated one from the Alexandria database"}, "values": {"conductivity_W_per_m_K": 3.7, "conductivity_by_axis_W_per_m_K": {"a": 2.9, "b": 4.2, "c": 4.1}, "isotopically_pure_conductivity_W_per_m_K": 3.7, "conductivity_in_100_nm_grains_W_per_m_K": 3.1, "conductivity_by_axis_within_one_100_nm_grain_W_per_m_K": {"a": 2.1, "b": 3.6, "c": 3.5}, "frequency_below_which_heat_is_carried_in_100_nm_grains_cm-1": {"50%": 102, "90%": 211}, "percent_of_heat_by_the_lowest_three_branches_in_100_nm_grains": 58, "lattice_thermal_diffusivity_mm2_per_s": 1.7, "isochoric_heat_capacity_MJ_per_m3_K": 2.16, "heat_carriers": {"median_free_path_nm": 9.0, "median_speed_km_per_s": 3.2, "median_lifetime_ps": 2.6, "percent_of_heat_capacity_that_carries_half_the_heat": 2.0}, "frequency_below_which_heat_is_carried_cm-1": {"50%": 85, "90%": 200}, "percent_of_heat_by_frequency_cm-1": {"0 to 50": 25, "50 to 75": 18, "75 to 100": 14, "100 to 125": 11, "125 to 150": 11, "150 to 175": 7, "175 to 200": 4, "200 to 225": 4, "225 to 250": 2, "over 250": 4}, "percent_of_heat_by_branch": {"1": 21, "2": 19, "3": 25, "4": 3, "5": 3, "6": 5, "7 to 36": 24}, "modes_that_carry_the_most_heat": [{"branch": 3, "at": "q = (1/5, 0, 0)", "equivalent_wavevectors": 2, "frequency_cm-1": 33, "speed_km_per_s": 6.1, "lifetime_ps": 42, "percent_of_heat": 3.7}, {"branch": 1, "at": "q = (1/5, 0, 1/9)", "equivalent_wavevectors": 4, "frequency_cm-1": 30, "speed_km_per_s": 3.5, "lifetime_ps": 45, "percent_of_heat": 2.7}, {"branch": 1, "at": "q = (1/5, 1/9, 0)", "equivalent_wavevectors": 4, "frequency_cm-1": 30, "speed_km_per_s": 3.5, "lifetime_ps": 42, "percent_of_heat": 2.5}, {"branch": 3, "at": "q = (0, 0, 1/9)", "equivalent_wavevectors": 2, "frequency_cm-1": 41, "speed_km_per_s": 6.3, "lifetime_ps": 20, "percent_of_heat": 2.3}, {"branch": 3, "at": "q = (0, 1/9, 0)", "equivalent_wavevectors": 2, "frequency_cm-1": 41, "speed_km_per_s": 6.3, "lifetime_ps": 17, "percent_of_heat": 2.0}, {"branch": 2, "at": "q = (1/5, 1/9, 1/9)", "equivalent_wavevectors": 8, "frequency_cm-1": 38, "speed_km_per_s": 3.7, "lifetime_ps": 11, "percent_of_heat": 1.3}, {"branch": 3, "at": "q = (1/5, 1/9, 1/9)", "equivalent_wavevectors": 8, "frequency_cm-1": 69, "speed_km_per_s": 6.4, "lifetime_ps": 3.5, "percent_of_heat": 1.2}, {"branch": 3, "at": "q = (0, 1/9, 1/9)", "equivalent_wavevectors": 4, "frequency_cm-1": 64, "speed_km_per_s": 6.7, "lifetime_ps": 5.3, "percent_of_heat": 1.2}], "heat_capacity_weighted_anharmonic_linewidth_percent_of_frequency": 2.6, "cubic_forces_at_classical_thermal_displacements_percent_of_harmonic": 20, "four_phonon_percent_of_heat_carrying_phonons_scattering": 10, "tunnelling_percent_of_conductivity": 12}, "ground_state": {"method": "r²SCAN", "program": "dft", "energy_above_hull_meV_per_atom": 52, "magnetic_order": "none"}, "notes_on_the_results": {"notes": ["The conductivity would be 11% higher without four-phonon scattering, and unchanged in the relaxation-time approximation.", "Our own correction for the longest sound waves, which phono3py's mesh samples poorly, gives 9% of the conductivity.", "The grains' walls are taken to scatter every phonon. The conductivity in grains includes 0.45 W/(m K) of tunnelling, which was calculated again with the walls' scattering added to the modes' widths. The values by axis within one grain include tunnelling.", "Tunnelling isn't calculated again for the mean values without four-phonon scattering and with one isotope of each element, but is held at 0.45 W/(m K).", "By the fitted force constants, the lowest optical mode at Γ is 125 cm⁻¹, with 73% of its kinetic energy on S and 25% on Ca; and the lowest mode of the waves that double the cell, at the zone-boundary point q = (1, 0, 0), is 77 cm⁻¹, moving the atoms mostly along c, with 57% of its kinetic energy on Ca and 41% on F. A mode can be low because its atoms are heavy, so these shares needn't show which atom is held most loosely.", "A separate calculation of its harmonic spectrum, by frozen waves, found no imaginary mode at its own wavevectors."]}, "run_times": {"this_property": ["Drawing of randomly displaced supercells: 1 s on 4 vCPUs (Intel Xeon).", "r²SCAN single point, 92 runs: from 6 s (60 atoms, 6 k-points) to 18 s (60 atoms, 18 k-points) on 16 vCPUs, summing to 16 min.", "r²SCAN single point, 30 runs: from 11 s (36 atoms, 9 k-points) to 51 s (36 atoms, 12 k-points) on 4 vCPUs, summing to 11 min.", "r²SCAN DFPT permittivity and Born charges with their ground state (12 atoms, 96 k-points, further k-points of its own for the field's response): 12 s on 16 vCPUs (AMD EPYC).", "phono3py and FourPhonon, phonon Boltzmann transport with three-phonon scattering and randomly sampled four-phonon processes, after a fit of force constants to given forces (12 atoms, 810 three-phonon q-points): 4.4 min on 16 vCPUs (AMD EPYC).", "Together these used 6.3 vCPU-hours."]}}